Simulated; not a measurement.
{"formula": "NbP2", "space_group": "C2/m", "property": "Seebeck coefficient against doping and temperature", "of": {"carriers": "holes"}, "method": {"name": "Boltzmann equation at a constant relaxation time, on r²SCAN's bands with spin–orbit coupling", "program": "The DFT code and BoltzTraP2 26.3.1", "known_error": "In our tests on six undoped semimetals at 300 K, it had the wrong sign in four, and missed the measured coefficients by 9 to 177 μV/K. In later tests with the DFT code on ScAs and WSi₂, whose bands overlap by over 1 eV, it had the right signs, and missed their small coefficients by up to 7 μV/K. Our only test on a doped crystal whose bands overlap by over 0.1 eV in r²SCAN was Cu₃SbSe₄, which is really a semiconductor, and there it missed measured coefficients by up to 340 μV/K."}, "notes": ["BoltzTraP2 interpolated the bands from 640 k-points that symmetry leaves distinct, and misses further points near the edges by about 5 meV.", "Each mass is that of one parabolic band with as many holes and the same conductivity or Seebeck coefficient. Those are of the holes alone, and count the undoped crystal's own among them.", "The values without an axis are for grains of all orientations side by side. In so low a symmetry the axes are the conductivity's principal ones, which are found anew at each doping and temperature.", "While one sign of carrier conducts, the coefficient depends on how the relaxation time changes with energy, and not on its length. The second set of values has scattering in proportion to the density of states, which in doped crystals missed measurements by more, nearly always falling short, and sometimes had the wrong sign. Among undoped semimetals it had the measured sign in CoSi, NbP, NbAs, TaAs and ScAs, but on r²SCAN's bands not in Fe₂VAl.", "Doping only moves the Fermi level in the static crystal's bands, which is crude at 10²¹ per cm³. Phonon drag and polarons are left out, and whether the crystal can be so doped or so heated isn't calculated."], "caution": "Some of these results are doubtful; see the notes after them.", "structure": {"cell": {"a": 8.874, "b": 3.294, "c": 7.558, "beta": 119.06}, "sites": [["Nb", "4i", 0.1598, 0, 0.2008], ["P", "4i", 0.1332, 0, 0.5265], ["P", "4i", 0.4032, 0, 0.0988]], "relaxed_in": "r²SCAN", "starting_structure": "a calculated one from the Materials Project"}, "values": {"net_doping_per_cm3": [1e+18, 1e+19, 1e+20, 1e+21], "seebeck_coefficient_microvolt_per_K": {"300 K": [27, 28, 38, 31], "600 K": [14, 17, 38, 58], "900 K": [-3, -1, 19, 75]}, "seebeck_coefficient_with_scattering_by_density_of_states_microvolt_per_K": {"300 K": [-37, -37, -34, 13], "600 K": [-36, -37, -40, 2], "900 K": [-30, -31, -33, -15]}, "seebeck_coefficient_by_axis_microvolt_per_K": {"best conducting": {"300 K": [-2, -1, 7, 25], "600 K": [-23, -22, -8, 40], "900 K": [-42, -41, -28, 44]}, "second": {"300 K": [64, 65, 70, 35], "600 K": [53, 57, 81, 67], "900 K": [29, 32, 57, 92]}, "third": {"300 K": [94, 93, 83, 35], "600 K": [104, 107, 115, 69], "900 K": [83, 85, 103, 96]}}, "conductivity_over_relaxation_time_1e18_per_ohm_m_s": {"300 K": [21, 22, 25, 57], "600 K": [26, 26, 27, 56], "900 K": [33, 33, 33, 55]}, "conductivity_over_relaxation_time_by_axis_1e18_per_ohm_m_s": {"best conducting": {"300 K": [41, 41, 42, 61], "600 K": [47, 47, 46, 61], "900 K": [57, 56, 54, 62]}, "second": {"300 K": [14, 14, 19, 60], "600 K": [17, 18, 21, 58], "900 K": [25, 25, 26, 56]}, "third": {"300 K": [9.9, 10, 15, 51], "600 K": [12, 12, 16, 49], "900 K": [17, 17, 19, 47]}}, "undoped_seebeck_coefficient_microvolt_per_K": {"300 K": 26, "600 K": 14, "900 K": -3}, "undoped_seebeck_coefficient_with_scattering_by_density_of_states_microvolt_per_K": {"300 K": -37, "600 K": -36, "900 K": -30}, "undoped_seebeck_coefficient_by_axis_microvolt_per_K": {"best conducting": {"300 K": -2, "600 K": -24, "900 K": -42}, "second": {"300 K": 63, "600 K": 53, "900 K": 29}, "third": {"300 K": 94, "600 K": 104, "900 K": 83}}, "undoped_conductivity_over_relaxation_time_1e18_per_ohm_m_s": {"300 K": 21, "600 K": 26, "900 K": 33}, "undoped_conductivity_over_relaxation_time_by_axis_1e18_per_ohm_m_s": {"best conducting": {"300 K": 41, "600 K": 47, "900 K": 57}, "second": {"300 K": 14, "600 K": 17, "900 K": 25}, "third": {"300 K": 9.9, "600 K": 12, "900 K": 17}}, "undoped_carriers_of_each_sign_per_cm3": {"300 K": 7.5e+19, "600 K": 1.2e+20, "900 K": 1.9e+20}, "fermi_level_below_the_valence_band_top_eV": {"300 K": [0.06, 0.07, 0.1, 0.26], "600 K": [0.04, 0.05, 0.08, 0.25], "900 K": [0.03, 0.03, 0.06, 0.23]}, "conductivity_mass_in_electron_masses": {"300 K": [0.23, 0.24, 0.27, 0.5], "600 K": [0.32, 0.32, 0.34, 0.53], "900 K": [0.41, 0.42, 0.43, 0.57]}, "seebeck_mass_in_electron_masses": {"300 K": [0.92, 0.93, 1.0, 1.1], "600 K": [1.1, 1.1, 1.1, 1.2], "900 K": [1.1, 1.1, 1.2, 1.2]}, "highest_power_factor_over_relaxation_time_1e10_W_per_m_K2_s": {"300 K": 5.6, "600 K": 19, "900 K": 31}, "doping_at_that_power_factor_per_cm3": {"300 K": 9e+20, "600 K": 1e+21, "900 K": 1e+21}, "seebeck_coefficient_at_that_power_factor_microvolt_per_K": {"300 K": 32, "600 K": 58, "900 K": 75}, "overlap_of_these_bands_eV": 0.25}, "ground_state": {"method": "r²SCAN", "program": "dft", "energy_above_hull_meV_per_atom": 0, "magnetic_order": "none"}, "notes_on_the_results": {"notes": ["The undoped crystal's own electrons and holes change the coefficient by 10 μV/K or more up to 10²⁰ per cm³ at 300 K, up to 10²¹ at 600 K and up to 10²¹ at 900 K, and the second set's often at heavier doping and lower temperature too. Those values, of which some even have their sign reversed, hang on the overlap, and on giving electrons and holes the same relaxation time. r²SCAN can close a real gap. HSE06 gives these bands no gap.", "The bands have an overlap of 0.25 eV, against an overlap of 0.29 eV without spin–orbit coupling. A narrow gap or an overlap can change much with the method, and these results with it.", "Within 0.3 eV of their top, the valence bands have maxima at a point near k = (0.64, 0.09, −0.75) (4 valleys), at the zone-boundary point k = (1, 0, −0.5) (one valley, 0.01 eV lower), at a point near k = (1, 0.13, 0) (2 valleys, 0.05 eV lower), at the zone-boundary point k = (1, 0, 0) (one valley, 0.12 eV lower) and further off at other points. Here k is in the reciprocal axes of the conventional cell. Valleys with a barrier of under 15 meV between them count as one.", "If the real crystal has a gap, even HSE06 may leave it too narrow or closed, since the structure was relaxed without one, which can move the bonds that set it.", "The undoped values hang on the overlap, and the coefficient above all on the assumption that electrons and holes have the same relaxation time. At 300 and 600 K the two sets disagree even in its sign, so the bands alone don't settle it.", "The highest power factor is sought among the dopings of 10¹⁷ to 10²¹ per cm³ that give the coefficient the carriers' own sign, and leave the Fermi level within 0.5 eV of the overlap. At 600 and 900 K it is still rising at one of those limits. At 300, 600 and 900 K its coefficient is under 100 μV/K in size, so the carriers' own conduction of heat would leave a poor thermoelectric."]}, "run_times": {"this_property": ["r²SCAN+SOC single point with band energies, 3 runs (6 atoms, 675 k-points): from 14 s (bands at 124 k-points) to 25 s (bands at 295 k-points) on 16 vCPUs (AMD EPYC), summing to 58 s.", "BoltzTraP2, band interpolation and Boltzmann transport (6 atoms, 6 bands, 640 irreducible k-points): 13 s on 4 vCPUs (AMD EPYC).", "BoltzTraP2, band interpolation and search for valleys (6 atoms, 6 bands, 640 irreducible k-points): 10 s on 4 vCPUs (AMD EPYC).", "Together these used 17 vCPU-minutes."]}}